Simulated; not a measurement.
{"formula": "K2MoCl4F2", "space_group": "P-1", "property": "band gap", "method": {"name": "HSE06, without phonons or spin–orbit coupling", "program": "dft", "known_error": "In our one test on a magnet of a 4d or 5d metal HSE06's gap was about 2 eV wider than the measured one, and in 44 magnetic insulators of 3d metals it missed by 0.7 eV on average."}, "notes": ["Whether the gap is direct is judged in the zone of the magnetic cell, which is twice as large as the crystal's primitive cell and folds its bands.", "An atomic sphere holds only a third to three quarters of a 4d or 5d ion's spin.", "The remaining notes are on the crystal's structure and ground state.", "The gap in r²SCAN+U may be too narrow, but a U on Mo or W can also open a gap in a crystal that is really a metal.", "r²SCAN+U can choose the wrong magnetic order, or give one to a crystal that really has none.", "With a U, an order of the d orbitals can distort a crystal far more than it really does."], "values": {"band_gap_eV": 1.96, "gap_type": "indirect", "least_direct_gap_eV": 1.99, "sizes_of_the_largest_moments_within_atomic_spheres_μB": {"Mo": 1.04}}, "structure": {"cell": {"a": 5.614, "b": 6.421, "c": 6.46, "alpha": 66.29, "beta": 78.23, "gamma": 84.88}, "sites": [["K", "2i", 0.338, 0.2873, 0.371], ["Mo", "1a", 0, 0, 0], ["Cl", "2i", 0.1947, 0.8152, 0.3363], ["Cl", "2i", 0.2127, 0.3444, 0.8907], ["F", "2i", 0.2608, 0.9077, 0.8063]], "relaxed_in": "r²SCAN+U (U = 2.7 eV on Mo)", "starting_structure": "a calculated one from the Alexandria database"}, "ground_state": {"method": "r²SCAN+U", "program": "dft", "energy_above_hull_meV_per_atom": 10, "band_gap_eV": 1.66, "magnetic_order": "antiferromagnetic"}, "notes_on_the_results": {"notes": ["The remaining notes are on the crystal's structure and ground state.", "The crystal's relaxation began in space group C2/m with 9 atoms in the primitive cell, and didn't keep that symmetry."]}, "run_times": {"this_property": ["HSE06 single point with band energies, 2 runs (18 atoms, 24 k-points, bands at 8 k-points, spin-polarised): 76 to 90 s each on 16 vCPUs (Intel Xeon).", "PBEsol+U single point, 2 runs (18 atoms, 9 k-points, spin-polarised): 15 to 18 s each on 4 vCPUs (Intel Xeon).", "PBEsol+U search for the lowest filling of the orbitals (18 atoms, 9 k-points, spin-polarised, light settings): 6.3 min on 4 vCPUs (Intel Xeon).", "Together these used 72 vCPU-minutes."]}}